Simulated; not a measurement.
{"formula": "CaLu2O4", "space_group": "Pnma", "property": "point defect", "of": {"defect": "Cr on Lu's site", "site_is_one_of": [["Lu", "4c", 0.0769, 0.25, 0.8895], ["Lu", "4c", 0.0786, 0.25, 0.3876]]}, "method": {"name": "r²SCAN supercell at one k-point, searched from several starting structures in PBEsol, corrected for its size, and set against HSE06's band edges", "program": "VASP 6.6.1, with our DFT code for the band edges and the permittivity, and pydefect 0.10.1 for the correction", "known_error": "Twenty-nine levels of Ti to Cu, nearly all in tetrahedral semiconductors, were 0.2 eV from measured ones on average, but both in gaps of over 3.5 eV were 0.8 too high; formation energies were 0.5 eV off for Schottky and Frenkel pairs, nearly all in halides, and a like calculation of neutral oxygen vacancies was 0.8 eV off."}, "notes": ["Charges from +3 to −1 were calculated, in a supercell of 84 atoms whose images lie 9.7 Å apart. There, at one mean-value k-point, away from Γ, VASP relaxed 38 defect structures with PBEsol, and then, with r²SCAN, the best at each charge that the defect held. A relaxation stops, often at its first step in the second functional, once it is predicted to gain under 4 meV more in the first or 8 meV in the second, and that gain is counted. One that runs out of steps may have up to 50 meV left. The size correction (after Kumagai and Oba) uses a static permittivity of 18 to 48 by axis.", "Only the nearest neighbours are listed, so longer bonds may be left out.", "The remaining notes are on the crystal's structure and ground state.", "The gap in r²SCAN is typically 20 to 30% too narrow, by our tests."], "caution": "Some of these results are doubtful; see the notes after them.", "values": {"stable_charges": null, "transition_levels": null, "formation_energy_with_fermi_level_at_valence_band_top_eV": null, "formation_energy_with_fermi_level_in_mid_gap_eV": null}, "structure": {"cell": {"a": 9.692, "b": 3.285, "c": 11.549}, "sites": [["Ca", "4c", 0.2454, 0.25, 0.1489], ["Lu", "4c", 0.0769, 0.25, 0.8895], ["Lu", "4c", 0.0786, 0.25, 0.3876], ["O", "4c", 0.0781, 0.25, 0.5801], ["O", "4c", 0.2866, 0.25, 0.8185], ["O", "4c", 0.3685, 0.25, 0.5214], ["O", "4c", 0.491, 0.25, 0.2858]], "relaxed_in": "r²SCAN", "starting_structure": "a measured one from the Crystallography Open Database"}, "ground_state": {"method": "r²SCAN", "program": "our DFT code", "energy_above_hull_meV_per_atom": 32, "magnetic_order": "none"}, "notes_on_the_results": {"notes": ["The band edges are HSE06's, by our DFT code, 5.3 eV apart. Aligned by the mean electrostatic potential, HSE06's valence-band top lies 0.94 eV below r²SCAN's, and its conduction-band bottom 0.35 eV above r²SCAN's, whose gap is 4.05 eV with the supercell's settings. Unless it is said below, a deep level stays put while those edges move, so its depth changes by that edge's shift.", "The defect's levels aren't settled, since at a charge of −1 a run didn't finish or didn't settle.", "The study goes on without counting those runs of the defect, so none of the numbers below is settled. As the Fermi level rises through the gap, the defect's charge goes from +3 to +2, then +1, then 0. (+3/+2) lies 0.73 eV above the valence-band top and 4.62 eV below the conduction-band bottom. (+2/+1) lies 1.09 eV above the valence-band top and 4.25 eV below the conduction-band bottom. (+1/0) lies 1.77 eV above the valence-band top and 3.58 eV below the conduction-band bottom.", "At a charge of +3, it has 5 O at 1.69 to 1.87 Å, where Lu had 6 O at 2.14 to 2.30 Å (of which 1 O is now 2.52 Å away). At a charge of +2, with one unpaired electron and 83% of the atoms' spin on one Cr, it has 5 O at 1.69 to 1.93 Å, where Lu had 6 O at 2.14 to 2.30 Å (of which 1 O is now 2.56 Å away). At a charge of +1, with two unpaired electrons and 92% of the atoms' spin on one Cr, it has 6 O at 1.86 to 2.07 Å, where Lu had 6 O at 2.14 to 2.30 Å. At a charge of 0, with three unpaired electrons and 98% of the atoms' spin on one Cr, it has 6 O at 1.98 to 2.17 Å, where Lu had 6 O at 2.14 to 2.30 Å.", "Formation energy, not settled: 0.25 eV with the Fermi level in mid-gap (−3.34 eV at the valence-band top and 0.25 eV at the conduction-band bottom), under the conditions of growth that favour the defect most, with chemical potentials, counted from the elements at 0 K, of 0.00 eV for Cr and −3.33 eV for Lu, in equilibrium with solid CaO from the Materials Project, solid Lu₂O₃ from the Materials Project and solid CaCr₂O₄ from the Materials Project. Where the energy is below zero, the defect would form until it had moved the Fermi level. These energies put the crystal 32 meV per atom above its competing phases of other formulas, so it is taken as level with them, which narrows the chemical potentials' range or fixes them.", "At a charge of +1 the defect can capture an electron from the conduction-band bottom, which frees 3.58 eV. Its luminescence isn't settled, since its levels aren't, so these numbers are only for information. The atoms then move, by 1.6 amu^½ Å in mass-weighted distance, and give 1.07 eV to phonons, so the emission peaks at 2.51 eV. Of that relaxation, 0.40 eV is the correction for the cell's size, mostly for the ions' polarisation beyond it. The motion and its forces are only those within the cell. By the forces that set off that motion, the phonons' mean energy is 72 meV, and so the Huang–Rhys factor is 15. That makes the band 0.65 eV wide at half its height in the cold, and 0.69 eV at 300 K. The two states' parabolas cross 1.5 eV up, which is the classical barrier to capture without light. Any error in HSE06's gap passes into these energies.", "At a charge of +1 and −1 at least one starting structure didn't settle, or rearranged the whole cell, and is left out. It didn't settle on every site, so a lower one may have been missed. Where Cr has a partly filled d or f shell, its levels are less sure, since r²SCAN misplaces such a shell."]}, "run_times": {"this_property": ["Our DFT code, r²SCAN single point (28 atoms, 24 k-points): 21 s on 4 vCPUs (Intel Xeon 6975P-C).", "Our DFT code, HSE06 single point (28 atoms, 12 k-points): 70 s on 16 vCPUs (Intel Xeon).", "Our DFT code, r²SCAN single point with band energies (28 atoms, 81 k-points, bands at 4 k-points): 30 s on 4 vCPUs (Intel Xeon 6975P-C).", "Our DFT code, r²SCAN DFPT Γ-point phonons, permittivity and Born charges with their ground state (28 atoms, 24 k-points, further k-points of its own for the field's response): 1.8 min on 16 vCPUs (AMD EPYC).", "pydefect, finite-size charge corrections, 26 runs: 2 to 4 s each on 4 vCPUs, summing to 69 s.", "Its runs, timed or not, include those on the perfect crystal, and any on an element, but not those behind its hull of competing phases."]}}